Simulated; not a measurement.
{"formula": "Li4OsO5", "space_group": "I4/m", "property": "orbital make-up of the electronic states", "method": {"name": "r²SCAN, with Löwdin's projections of the states", "program": "our DFT code", "known_error": "In our tests on 61 crystals, our DFT code and VASP agreed within 0.05 eV on a centre and 1 point on a share nine times in ten, but another choice of orbitals often changes a share by 10 to 60% of itself, and typically moves a centre by 0.1 eV, or by 0.3 for an early metal's d and 0.7 for a metal's p."}, "notes": ["Our DFT code projects the states on free atoms' orbitals, made orthogonal by Löwdin's method, and our own script averages over energy, so counts and shares are approximate.", "A shell's centre is the mean energy of the middle 80% of its filled states, over all its element's atoms, and its marks are the means around their 10% and 90% points. Its count includes its share of the bonds, so a formally empty shell has one too.", "What a shell has below the lowest energy that is counted, as in the 2s bands of N, O and F, is left out, so its count can be short.", "Energies are from the valence-band top, and states are counted down to −12 eV. A shell may have gaps between its marks, so its centre is a mean and needn't be a level. Weight in a distant band can pull a mark far out, and the centre too.", "The shares of the highest filled and the lowest empty state are means over any states that are degenerate with them. Those within 0.3 eV can differ, since a flatter band nearby can outweigh that state.", "The rest of the states lies in shells that aren't named, such as most elements' outer s, or in no orbital, as between the atoms. Most metals' empty p shells aren't projected on, so their neighbours' counts and shares take in part of that weight.", "These states are calculated without spin–orbit coupling, which would split Os 5d.", "The remaining notes are on the crystal's structure and ground state.", "The magnetic orders were compared without spin–orbit coupling, which is strong on Os, and can change which is lowest.", "r²SCAN can choose the wrong magnetic order, or give one to a crystal that really has none."], "caution": "The crystal's structure or ground state is in some doubt; see the notes after the results.", "values": {"filled_shells": {"Os 5d": {"electrons_per_atom": 5.1, "centre_eV": -5.37, "lower_mark_eV": -7.2, "upper_mark_eV": -0.2}, "O 2p": {"electrons_per_atom": 5.1, "centre_eV": -3.55, "lower_mark_eV": -6.5, "upper_mark_eV": -1.6}}, "shares_within_0.3_eV_of_the_valence_band_top_percent": {"O 2p": 53, "Os 5d": 44, "the rest": 3}, "shares_within_0.3_eV_of_the_conduction_band_bottom_percent": {"Os 5d": 48, "O 2p": 47, "the rest": 4}, "shares_of_the_highest_filled_state_percent": {"O 2p": 57, "Os 5d": 41, "the rest": 3}, "shares_of_the_lowest_empty_state_percent": {"Os 5d": 52, "O 2p": 43, "the rest": 5}}, "structure": {"cell": {"a": 6.58, "c": 3.954}, "sites": [["Li", "8h", 0.1883, 0.3986, 0], ["Os", "2a", 0, 0, 0], ["O", "2b", 0, 0, 0.5], ["O", "8h", 0.0873, 0.7253, 0]], "relaxed_in": "r²SCAN", "starting_structure": "a calculated one, made by putting other elements into a structure from the Materials Project or the Crystallography Open Database and relaxing it with the learned potential PET-OMat"}, "ground_state": {"method": "r²SCAN", "program": "our DFT code", "energy_above_hull_meV_per_atom": 17, "magnetic_order": "antiferromagnetic"}, "notes_on_the_results": {"notes": ["The remaining notes are on the crystal's structure and ground state.", "The crystal lies 17 meV per atom above another structure of this formula, one from our own calculations in space group P-1.", "Without a U, the gap in r²SCAN of a compound with moments on an open d shell can be several times too narrow."]}, "run_times": {"this_property": ["Our DFT code, r²SCAN single point with density of states (20 atoms, 210 k-points, 1,152-point k-mesh for the density of states, spin-polarised): 48 s on 16 vCPUs (AMD EPYC)."]}}